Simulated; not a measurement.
{"title": "A matched pair for the selective deposition of HfO₂: Hf(NEtMe)₄, with butanal as the inhibitor, on W(110) and on SiO₂", "precursor": "Hf(NEtMe)₄ [tetrakis(ethylmethylamido)hafnium]", "inhibitor": "butanal", "co-reactant": "H₂O [water]", "series": ["Selective deposition: each precursor, after butanal, on two surfaces. The first is bare W(110), and the second is amorphous SiO₂ with 4.1 OH per nm²", "Selective deposition: Hf(NEtMe)₄ [tetrakis(ethylmethylamido)hafnium], after each inhibitor, on two surfaces. The first is bare W(110), and the second is amorphous SiO₂ with 4.1 OH per nm²"], "method": "Plane-wave PAW DFT, on periodic slabs. Learned potentials quenched any glass and proposed the poses and paths, and r²SCAN+rVV10 refined the lowest, so it gives the structures, bond lengths and charges. The other functionals' energies are single points on those structures, with hybrids only where the slab has a gap. A lower pose or path may exist, and only a few sorts of first reaction were searched. On a layer those were up to three sorts at what is left of the surface, and one attack on the inhibitor.", "known_errors": "Such calculations failed our test of whether they predict a measured selectivity. A kinetic rule, which we fixed beforehand, turned their energies into a call of growth on one surface, on the other, or with no selectivity. It was right for 22 of 50 published cases (44%), where always saying “no selectivity” is right for 25. Of the 25 selective cases it got 6 and had 3 backwards, and it called 9 of the other 25 selective. Where all the functionals agreed it was right for 19 of 38. On 24 further cases it got 11, as does that same guess. This tests the slabs, the energies and that rule together, and says nothing of any one energy's accuracy. The simpler comparisons of rates that are given here weren't tested themselves, and neither they nor the methods' agreement should be read as a forecast of whether or where a film grows. Each surface is one small, ideal patch, which is taken to stay as it is. A rate is that of the most reactive site that was found, however scarce, so a face with few such sites can seem as reactive as one with many. Steps, grain boundaries, dirt, later reactions, the precursor's decomposition in the gas and the growth of nuclei are left out, so a ratio of first steps' rates isn't a film's selectivity. This method's transition states missed our check against measurements: r²SCAN+rVV10 put 18 of 19, mostly of small molecules on silicon and metals, lower against the gas than experiments do, and was off by 0.38 eV on average (76% of their mean size, or 3.7 decades in a rate at 250 °C), and rev-vdW-DF2 by 0.30 eV (59%). A second check judged r²SCAN+rVV10's mean errors by pass marks that we fixed beforehand. Its measurements are mostly of small molecules, and its desorptions mostly of weakly bound ones, near 200 K. The 55 free-energy barriers to desorption from metals were 22% off, mostly too high, which passes, but is no better than guessing one value for all (rev-vdW-DF2 was 30% off, mostly too low, and misses). Without Au and Ag r²SCAN+rVV10's error is 32%, which would miss. The 31 on bare oxides and graphite were 18% off, which passes (rev-vdW-DF2 was 29% off, and misses). The 20 prefactors of desorption were 1.5 decades off, mostly too high, which only just passes, but is no better than guessing one value for all. The 16 free-energy barriers to a first reaction on metals were 26% off, mostly too low, which misses (rev-vdW-DF2 was 26% off, mostly too low, and misses). The 14 free-energy barriers to a layer's decomposition on metals were 51% off, mostly too high, which misses, and is no better than guessing one value for all (rev-vdW-DF2 was 50% off, and misses). The worst was four times too high, in a perfect layer that left its fragments no free site, and 3 more layers gave no value. The 10 chances that a precursor reacts at a collision were 4.2 decades off, too high in 8, which misses, and is no better than guessing one value for all (rev-vdW-DF2 was 4.0 decades off, too high in 8, and misses). About half of those references are our estimates from the dose that saturates a face, whereas the calculation is for its best site. The 12 chances that H₂ or CH₄ reacts at a collision with a metal were 1.6 decades off, too high in 12, which passes (rev-vdW-DF2 was 1.0 decades off, too high in 10, and passes). The 43 full layers' densities were 27% off, which misses. On metals the outcome was right for 42 of 43 molecules that react on heating, and 18 of 27 that leave whole, which misses. Another 5 of its slowest cases hadn't ended. No rate was checked for a precursor of Mo, Ru or Hf, on a native oxide, or for any precursor on a layer. The SiO₂ slab isn't in its lowest form. The values here count from the slab as it was prepared, unless they say otherwise.", "definitions": "Energies are electronic ones, in eV, with no zero-point term. A binding energy, a top and a reaction energy count from the surface and the molecule apart, and are negative where they lie lower. A reaction's top is its highest saddle, or what stands in for one, and its products may lie higher still. Its barrier is that top above the whole molecule's bound state, as it's given. No barrier was searched between that state and the gas or a path's start, so the desorption barrier is taken as the binding's size. A reaction's values are those of the site where its path was followed, and its product may lie lower at another. A table of the fastest reaction's rates takes each method's own fastest at each temperature. But on a layer each reaction's way in from the gas was followed too, and gives the top where it's the harder step. A layer's loss counts from the intact layer, with any co-reactant apart. It's that of one of the better-held molecules, so a weaker one may go sooner, and the last ones later. A method that has no value for it is given r²SCAN+rVV10's in the fates. Those and the uptakes are a freshly dosed layer's, before any co-reactant. A star marks what is bound to the surface, and ·H a molecule or ligand that has taken up a hydrogen.", "rates": {"about": "Rates are by transition-state theory, from each named method's energies on r²SCAN+rVV10's structures, with a value for each temperature. The spread is the range of the methods' logarithms. rev-vdW-DF2 and optB88-vdW are close kin, so their agreement shows little. Gases are ideal, with their translation, rigid rotation, symmetry number and spin. Calculated vibrations are r²SCAN+rVV10's harmonic ones, of the whole molecule and of the surface's light atoms that it engages. A small imaginary one counts as real, and any under 50 cm⁻¹ is raised to that. Estimated vibrations come from a rule of ours, which turns a gas's rigid motions into soft vibrations and is fitted to calculated ones, so their prefactors are only typical ones. On 919 calculated states, most of them outside that fit, it misses the free energy's thermal part by 12% on average (about 13-fold in a rate at 280 °C), and by far more with bulky ligands, so it's shifted to match a like calculated state where there is one. For a bulky precursor that is bonded or reacting on an insulator's layer, that shift instead comes from fits of ours to how tightly its structure is held, made on about 4,000 calculated states. With each face left out in turn, they miss those states' thermal part by 5% on average (about threefold in a rate at 250 °C). They're less sure in the most crowded states, and at a top that is no saddle. On a conductor's layer the same fits are used, and are less sure, since they were made on insulators. They're corrected there by half of their mean miss on the clean face, for that precursor or else for others. Every site is taken to cover 0.2 nm², to match the calculated one, to ignore its neighbours and to trap each molecule that strikes it while it's empty. Desorption follows from that by detailed balance. “At once” marks a constant over kT/h, about 10¹³ s⁻¹, where this theory fails and no spread is given. A reaction's rate is how fast an unreacted site is converted for good, if that were its only reaction. A product can fall back until its by-product leaves, or until a further step uses it up, which is assumed to take a second. Only the time that a site spends unreacted is counted, so a rate can exceed that step's. A reaction with no barrier, whose product lies below the bound molecule, is taken straight from the gas, with no wait as that molecule, so its rate is an upper limit. A layer's group that leaves as a molecule counts as lost only once it's in the gas. An H atom that splits off an arriving molecule on a metal is assumed not to return. The rate includes the wait for a molecule, so it can't exceed the collisions, and methods that all reach that limit may still differ on the barrier. Tunnelling, other conformers and a weakly bound molecule's free gliding are left out, so the spread isn't the whole error. These are single steps on an ideal face, and not rates of growth.", "celsius": [150, 250, 350], "pressures_Pa": {"precursor": 10, "inhibitor": 100, "co-reactant": 100}}, "surfaces": {"W(110)": {"is": "bare W(110)", "work_function_eV": {"r²SCAN+rVV10": 4.99}}, "SiO₂": {"is": "amorphous SiO₂ with 4.1 OH per nm²", "note": "This is one patch of 1.5 nm² of one glass, whose sites differ from each other and from other patches'. It has strained small rings, and hollows about 5 Å deep.", "slab's_band_edges_from_the_vacuum_eV": {"r²SCAN+rVV10": {"highest_filled": -8.15, "lowest_empty": -1.93}, "HSE06-D3(BJ)": {"highest_filled": -9.09, "lowest_empty": -1.75}}}}, "precursor_on_the_clean_surfaces": {"W(110)": {"cell": "1.13 nm², 64 atoms before the gas, 3×3 k-points and 510 eV", "doubts": ["Some of these results are doubtful; see the notes after them."], "whole_molecule": {"held_by": "3 bonds between its Hf and the face's W and 3 bonds between its N and the face's W", "shortest_distances_Å": {"its Hf to the face's W": 3.0, "its N to the face's W": 2.31}, "its_most_stretched_bond": "Hf–N, by 7%", "bader_charge_of_the_bound_molecule_e": -0.41, "binding_energy_eV": {"r²SCAN+rVV10": -3.84, "rev-vdW-DF2": -3.23, "optB88-vdW": -3.2, "spread": "0.64 eV (17%)"}, "vibrations": "calculated", "desorption": {"log10_prefactor_per_second_at_250_C": 23.9, "log10_rate_constant_per_second": {"r²SCAN+rVV10": [-21.7, -12.9, -7.0], "rev-vdW-DF2": [-14.5, -7.1, -2.2], "optB88-vdW": [-14.1, -6.8, -1.9], "spread": [7.6, 6.1, 5.1]}}}, "fastest_reaction_by_r²SCAN+rVV10_at_250_C": {"equation": "Hf(NEtMe)₄ → C₁₂H₃₁HfN₄* + H*, by C–H scission", "doubts": ["Some of these results are doubtful; see the notes after them."], "sort": "scission of one of its C–H bonds", "lengths_at_its_top_Å": {"C–H, parting": 1.49}, "bader_charge_of_the_gas's_atoms_at_its_end_e": -1.27, "barrier_eV": {"r²SCAN+rVV10": 0.43, "rev-vdW-DF2": 0.41, "optB88-vdW": 0.48, "spread": "0.07 eV (16%)"}, "top_eV": {"r²SCAN+rVV10": -3.41, "rev-vdW-DF2": -2.83, "optB88-vdW": -2.72, "spread": "0.69 eV (20%)"}, "reaction_energy_eV": {"r²SCAN+rVV10": -4.76, "rev-vdW-DF2": -4.0, "optB88-vdW": -3.85, "spread": "0.91 eV (19%)"}, "vibrations": "calculated", "log10_prefactor_per_second_at_250_C": 12.9, "notes_on_the_results": {"doubts": ["On its path the molecule comes near its periodic image, so the values include that contact."]}}, "log10_rate_of_the_fastest_reaction_per_site_per_second": {"r²SCAN+rVV10": [4.1, 4.1, 4.0], "rev-vdW-DF2": [4.1, 4.1, 4.0], "optB88-vdW": [4.1, 4.1, 4.0], "spread": [0.0, 0.0, 0.0]}, "other_reactions": [{"equation": "Hf(NEtMe)₄ → Hf(NEtMe)₃* + NEtMe*", "doubts": ["Some of these results are doubtful; see the notes after them."], "r²SCAN+rVV10": {"reaction_energy_eV": -3.97}, "notes_on_the_results": {"doubts": ["At 250 °C its product mostly falls back.", "On its path the molecule comes near its periodic image, so the values include that contact.", "Its reaction energy is that of a lower form of the product, to which no way was calculated."]}}], "notes_on_the_results": {"doubts": ["The bound molecule comes within 2.4 Å of its periodic image, so its energy includes that contact."]}}, "SiO₂": {"cell": "1.45 nm², 101 atoms before the gas, 1×1 k-points and 540 eV", "whole_molecule": {"held_by": "1 bond between its N and the face's Si, 1 bond between its Hf and the face's O and 1 hydrogen bond between its N and the face's H", "shortest_distances_Å": {"its N to the face's Si": 1.88, "its Hf to the face's O": 2.26, "its N to the face's H": 1.71}, "its_most_stretched_bond": "Hf–N, by 10%", "bader_charge_of_the_bound_molecule_e": 0.15, "binding_energy_eV": {"r²SCAN+rVV10": -1.71, "rev-vdW-DF2": -1.52, "optB88-vdW": -1.96, "HSE06-D3(BJ)": -1.72, "ωB97M-V": -1.78, "spread": "0.44 eV (26%)"}, "vibrations": "calculated", "desorption": {"log10_prefactor_per_second_at_250_C": 22.7, "log10_rate_constant_per_second": {"r²SCAN+rVV10": [4.2, 7.7, 10.1], "rev-vdW-DF2": [6.4, 9.5, 11.6], "optB88-vdW": [1.2, 5.3, 8.1], "HSE06-D3(BJ)": [4.0, 7.6, 10.0], "ωB97M-V": [3.2, 7.0, 9.5], "spread": [5.2, 4.2, 3.5]}}}, "fastest_reaction_by_r²SCAN+rVV10_at_250_C": {"equation": "O–H* + Hf(NEtMe)₄ → O–Hf(NEtMe)₃* + HNEtMe, with further changes of bonds", "doubts": ["Some of these results are doubtful; see the notes after them."], "sort": "exchange of its NEtMe with the face's O–H", "reaction_energy_with_the_by_product_in_the_gas_eV": {"r²SCAN+rVV10": -2.05, "rev-vdW-DF2": -2.0, "optB88-vdW": -2.23, "HSE06-D3(BJ)": -2.17, "ωB97M-V": -2.01, "spread": "0.23 eV (11%)"}, "desorption_barrier_of_the_by_product_eV": {"r²SCAN+rVV10": 1.4, "rev-vdW-DF2": 1.27, "optB88-vdW": 1.49, "HSE06-D3(BJ)": 1.35, "ωB97M-V": 1.51, "spread": "0.24 eV (17%)"}, "vibrations": "calculated", "notes_on_the_results": {"doubts": ["No barrier was found on the path to its product, so its rate is an upper limit.", "Bonds other than its own changed too, and the energies include that."]}}, "log10_rate_of_the_fastest_reaction_per_site_per_second": {"r²SCAN+rVV10": [4.1, 4.1, 4.0], "rev-vdW-DF2": [4.1, 4.1, 4.0], "optB88-vdW": [4.1, 4.1, 4.0], "HSE06-D3(BJ)": [4.1, 4.1, 4.0], "ωB97M-V": [4.1, 4.1, 4.0], "spread": [0.0, 0.0, 0.0]}}}, "inhibitor_on_the_clean_surfaces": {"W(110)": {"cell": "1.13 nm², 64 atoms before the gas, 3×3 k-points and 540 eV", "whole_molecule": {"held_by": "2 bonds between its O and the face's W and 4 bonds between its C and the face's W", "shortest_distances_Å": {"its O to the face's W": 2.07, "its C to the face's W": 2.24}, "its_most_stretched_bond": "C–O, by 20%", "bader_charge_of_the_bound_molecule_e": -1.05, "binding_energy_eV": {"r²SCAN+rVV10": -2.76, "rev-vdW-DF2": -2.35, "optB88-vdW": -2.26, "spread": "0.50 eV (18%)"}, "vibrations": "calculated", "desorption": {"log10_prefactor_per_second_at_250_C": 18.8, "log10_rate_constant_per_second": {"r²SCAN+rVV10": [-13.9, -7.7, -3.4], "rev-vdW-DF2": [-9.1, -3.8, -0.2], "optB88-vdW": [-8.0, -2.9, 0.6], "spread": [5.9, 4.8, 4.0]}}}, "fastest_reaction_by_r²SCAN+rVV10_at_250_C": {"equation": "butanal → C₄H₇O* + H*, by C–H scission", "doubts": ["Some of these results are doubtful; see the notes after them."], "sort": "scission of one of its C–H bonds", "lengths_at_its_top_Å": {"C–H, parting": 1.56}, "bader_charge_of_the_gas's_atoms_at_its_end_e": -1.64, "barrier_eV": {"r²SCAN+rVV10": 0.34, "rev-vdW-DF2": 0.33, "optB88-vdW": 0.36, "spread": "0.03 eV (9%)"}, "top_eV": {"r²SCAN+rVV10": -2.42, "rev-vdW-DF2": -2.02, "optB88-vdW": -1.9, "spread": "0.52 eV (21%)"}, "vibrations": "calculated", "log10_prefactor_per_second_at_250_C": 13.2, "notes_on_the_results": {"doubts": ["By r²SCAN+rVV10 at 250 °C its H could return within a second, so its rate holds only if that H is carried off.", "Its reaction energy is that of a lower form of the product, to which no way was calculated."]}}}, "SiO₂": {"cell": "1.45 nm², 101 atoms before the gas, 1×1 k-points and 540 eV", "whole_molecule": {"held_by": "2 hydrogen bonds between its O and the face's H", "shortest_distances_Å": {"its O to the face's H": 1.8}, "bader_charge_of_the_bound_molecule_e": 0.05, "binding_energy_eV": {"r²SCAN+rVV10": -1.19, "rev-vdW-DF2": -1.14, "optB88-vdW": -1.36, "HSE06-D3(BJ)": -1.23, "ωB97M-V": -1.19, "spread": "0.22 eV (18%)"}, "vibrations": "calculated", "desorption": {"log10_prefactor_per_second_at_250_C": 18.0, "log10_rate_constant_per_second": {"r²SCAN+rVV10": [5.1, 7.6, 9.2], "rev-vdW-DF2": [5.7, 8.1, 9.6], "optB88-vdW": [3.0, 5.9, 7.8], "HSE06-D3(BJ)": [4.6, 7.2, 8.9], "ωB97M-V": [5.1, 7.6, 9.2], "spread": [2.7, 2.2, 1.8]}}}, "fastest_reaction_by_r²SCAN+rVV10_at_250_C": {"equation": "O–H* + butanal → O–(butanal·H)*", "doubts": ["Some of these results are doubtful; see the notes after them."], "sort": "addition of the face's O–H across its C=O bond", "lengths_at_its_top_Å": {"O–H, parting": 1.63, "H–O, forming": 1.02, "C–O, forming": 2.07}, "bader_charge_of_the_gas's_atoms_at_its_end_e": -0.03, "barrier_eV": {"r²SCAN+rVV10": 1.19, "rev-vdW-DF2": 1.15, "optB88-vdW": 1.25, "HSE06-D3(BJ)": 1.35, "ωB97M-V": 1.41, "spread": "0.26 eV (22%)"}, "top_eV": {"r²SCAN+rVV10": 0.0, "rev-vdW-DF2": 0.01, "optB88-vdW": -0.12, "HSE06-D3(BJ)": 0.12, "ωB97M-V": 0.22, "spread": "0.34 eV"}, "vibrations": "calculated", "log10_prefactor_per_second_at_250_C": 12.4, "notes_on_the_results": {"doubts": ["By r²SCAN+rVV10 at 250 °C its product mostly falls back, so its rate rests on the assumed further step, and would be higher if that is quicker."]}}, "other_reactions": [{"equation": "butanal → C₄H₈O*, with new covalent bonds"}]}}, "inhibitor_layers": {"W(110)": {"form": "a layer of C₄H₇O from butanal, held by O–W and C–W bonds (butanal → C₄H₇O* + ½ H₂)", "height_Å": 5.2, "bonds_to_the_face": {"C–W": {"mean_Å": 2.38}, "O–W": {"for_each_molecule": 1.5, "mean_Å": 2.09}}, "share_of_the_face_hidden_from_above": 0.92, "widest_opening_from_above_Å": 1.2, "widest_opening_with_one_missing_Å": 2.7, "energy_of_adding_the_first_eV": {"r²SCAN+rVV10": -2.32, "rev-vdW-DF2": -2.05, "optB88-vdW": -1.98, "spread": "0.34 eV (15%)"}, "loss_by_H₂O": {"equation": "C₄H₇O* + H₂O → butanal + OH*", "doubts": ["Some of these results are doubtful; see the notes after them."], "top_eV": {"r²SCAN+rVV10": 0.64, "rev-vdW-DF2": 0.76, "optB88-vdW": 0.74, "spread": "0.12 eV (19%)"}, "reaction_energy_with_the_by_product_in_the_gas_eV": {"r²SCAN+rVV10": 1.0, "rev-vdW-DF2": 0.95, "optB88-vdW": 0.92, "spread": "0.08 eV (8%)"}, "vibrations": "calculated", "log10_rate_per_molecule_per_second": {"r²SCAN+rVV10": [-6.5, -5.0], "rev-vdW-DF2": [-7.9, -6.1, -4.9], "optB88-vdW": [-7.7, -4.8]}, "notes_on_the_results": {"doubts": ["A stretch of its way has no located saddle, and a higher one may lie there.", "The layer is crowded, in that its weakest molecule gains 0.4 eV less than a lone one in r²SCAN+rVV10. Any one molecule's loss can relieve that, so a fast loss may only thin the layer."]}}}, "SiO₂": {"no_layer": "No layer was built, since by r²SCAN+rVV10 the whole molecule leaves within a second even at 100 °C, and no reaction that was found would leave a lasting product within an hour at 1 kPa and up to 400 °C."}}, "precursor_on_a_full_layer": {"W(110)": {"cell": "1.48 nm², with 156 atoms in the slab and its layer, 2×2 k-points and a cutoff of 540 eV", "whole_molecule": {"held_by": "no bond or hydrogen bond, going by distances", "shortest_distances_Å": {"its H to an inhibitor's H": 2.06}, "height_of_its_Hf_above_the_undisturbed_layer's_highest_heavy_atom_Å": 2.9, "bader_charge_of_the_bound_molecule_e": 0.02, "binding_energy_eV": {"r²SCAN+rVV10": -0.75, "rev-vdW-DF2": -0.58, "optB88-vdW": -0.92, "spread": "0.34 eV (45%)"}, "vibrations": "estimated", "desorption": {"log10_rate_constant_per_second": {"r²SCAN+rVV10": [12.9, "at once", "at once"], "rev-vdW-DF2": ["at once", "at once", "at once"], "optB88-vdW": [10.8, 12.6, "at once"]}}}, "fastest_reaction_by_r²SCAN+rVV10_at_250_C": {"equation": "Hf(NEtMe)₄ → C₁₂H₃₁HfN₄* + H*, by C–H scission", "doubts": ["Some of these results are doubtful; see the notes after them."], "sort": "scission of one of its C–H bonds", "lengths_at_its_top_Å": {"C–H, parting": 1.6}, "barrier_eV": {"r²SCAN+rVV10": 2.04, "rev-vdW-DF2": 2.11, "optB88-vdW": 2.13, "spread": "0.09 eV (4%)"}, "top_eV": {"r²SCAN+rVV10": 1.29, "rev-vdW-DF2": 1.53, "optB88-vdW": 1.21, "spread": "0.32 eV (25%)"}, "reaction_energy_eV": {"r²SCAN+rVV10": 0.75, "rev-vdW-DF2": 1.05, "optB88-vdW": 0.78, "spread": "0.30 eV (40%)"}, "vibrations": "estimated", "log10_prefactor_per_second_at_250_C": 12.3, "notes_on_the_results": {"doubts": ["By r²SCAN+rVV10 at 250 °C its H could return within a second, so its rate holds only if that H is carried off.", "Its saddle wasn't followed down to the reactants and the products."]}}, "log10_rate_of_the_fastest_reaction_per_site_per_second": {"r²SCAN+rVV10": [-18.3, -15.6, -13.8], "rev-vdW-DF2": [-21.1, -17.9, -15.7], "optB88-vdW": [-17.3, -14.8, -13.1], "spread": [3.8, 3.1, 2.6]}}}, "precursor_on_a_layer_with_one_molecule_missing": {"W(110)": {"cell": "1.48 nm², with 144 atoms in the slab and its layer, 2×2 k-points and a cutoff of 540 eV", "whole_molecule": {"held_by": "no bond or hydrogen bond, going by distances", "shortest_distances_Å": {"its H to the face's W": 2.49}, "height_of_its_Hf_above_the_undisturbed_layer's_highest_heavy_atom_Å": 2.1, "bader_charge_of_the_bound_molecule_e": 0.04, "binding_energy_eV": {"r²SCAN+rVV10": -1.12, "rev-vdW-DF2": -0.92, "optB88-vdW": -1.35, "spread": "0.43 eV (38%)"}, "vibrations": "estimated", "desorption": {"log10_prefactor_per_second_at_250_C": 20.4, "log10_rate_constant_per_second": {"r²SCAN+rVV10": [8.5, 10.8, 12.3], "rev-vdW-DF2": [10.8, 12.6, "at once"], "optB88-vdW": [5.7, 8.5, 10.4], "spread": [5.1, 4.1, null]}}}, "fastest_reaction_by_r²SCAN+rVV10_at_250_C": {"equation": "Hf(NEtMe)₄ → C₁₂H₃₁HfN₄* + H*, by C–H scission", "doubts": ["Some of these results are doubtful; see the notes after them."], "sort": "scission of one of its C–H bonds", "lengths_at_its_top_Å": {"C–H, parting": 1.71}, "barrier_eV": {"r²SCAN+rVV10": 0.86, "rev-vdW-DF2": 0.84, "optB88-vdW": 0.91, "spread": "0.07 eV (8%)"}, "reaction_energy_eV": {"r²SCAN+rVV10": -0.79, "rev-vdW-DF2": -0.63, "optB88-vdW": -1.01, "spread": "0.38 eV (48%)"}, "vibrations": "estimated", "log10_prefactor_per_second_at_250_C": 13.3, "notes_on_the_results": {"doubts": ["By r²SCAN+rVV10 at 250 °C its H could return within a second, so its rate holds only if that H is carried off.", "Its product has a HfC₁₂H₃₁N₄ with no bond to the face or the layer. Whether that would stay wasn't calculated."]}}, "log10_rate_of_the_fastest_reaction_per_site_per_second": {"r²SCAN+rVV10": [1.1, 0.2, -0.4], "rev-vdW-DF2": [-1.1, -1.5, -1.8], "optB88-vdW": [3.2, 2.0, 1.1], "spread": [4.3, 3.5, 2.9]}}}, "comparison": {"about": "These are calculated steps on ideal slabs, and no forecast of whether or where a film grows, even where the methods agree. A rule that we built on such steps called 22 of 50 published cases of selective deposition rightly (44%), where always saying “no selectivity” gets 25. What follows comes from the same states as the rates above. The precursor's uptake is how often an empty site gains it for at least a second. Where the bound molecule stays that long, every collision is assumed to count, less any that a calculated saddle before that state turns back. Otherwise it's the collisions times the chance of its likeliest reaction that leaves its central atom there. It has a range where a product can fall back or carry that atom off, or where the whole molecule, if it ignored its neighbours, would fill most sites but leaves within a second, as the further step that uses that state up takes a second or no time. Where r²SCAN+rVV10 has a by-product leave within that second, its calculated exit is the further step, and gives no range. By our own criterion the inhibitor stays where a lone molecule takes the layer's form within 100 s at 100 Pa, and then can't return to the gas within a second. A form that loses an H to a metal, or an acidic one to a bare metallic nitride's N or a metal's adsorbed O (whose hop to the metal is assumed), stays instead unless it's over 0.2 eV uphill in free energy, with that H adsorbed or gone as H₂ at 0.1 Pa, and always where we lack the H's energy. The layer is then taken to be complete, unless heat removes one of its molecules, or takes one over the top of a scission on a metal (other than a β hydrogen's), within a second, which may only thin it, and the precursor then has no rate. Nor has it where a form that wouldn't last crosses such a top, or loses one of two fragments other than H, sooner than it returns to the gas. Otherwise, where no form stays the surface is taken to be clean, though a few molecules may still break there, and where only another form does, whose layer wasn't calculated, the precursor has no rate. A layer is full by our own cut-off on what a further molecule gains, and a missing molecule's site is as it was before the inhibitor came. Further bonds, cross-links and reactions of a molecule's leftover ligands are left out, and only a few sorts of loss were searched. A form that has given off a by-product is assumed not to return, though on a hydroxylated oxide it might, by taking a neighbouring OH's proton.", "the_inhibitor's_fate": {"W(110)": {"note": "These leave out its decomposition, which has no calculated rate.", "r²SCAN+rVV10": ["stays unless it decomposes", "stays unless it decomposes", "stays unless it decomposes"], "rev-vdW-DF2": ["stays unless it decomposes", "stays unless it decomposes", "stays unless it decomposes"], "optB88-vdW": ["stays unless it decomposes", "stays unless it decomposes", "stays unless it decomposes"]}, "SiO₂": {"r²SCAN+rVV10": ["reacts too slowly to stay", "reacts too slowly to stay", "reacts too slowly to stay"], "rev-vdW-DF2": ["reacts too slowly to stay", "reacts too slowly to stay", "reacts too slowly to stay"], "optB88-vdW": ["reacts too slowly to stay", "reacts too slowly to stay", "reacts too slowly to stay"], "HSE06-D3(BJ)": ["reacts too slowly to stay", "reacts too slowly to stay", "reacts too slowly to stay"], "ωB97M-V": ["reacts too slowly to stay", "reacts too slowly to stay", "reacts too slowly to stay"]}}, "log10_of_the_precursor's_uptake_on_W(110)_over_that_on_SiO₂": {"without the inhibitor": {"r²SCAN+rVV10": [0.0, 0.0, 0.0], "rev-vdW-DF2": [0.0, 0.0, 0.0], "optB88-vdW": [0.0, 0.0, 0.0], "spread": [0.0, 0.0, 0.0]}}, "at_250_C": {"the inhibitor": "By r²SCAN+rVV10, on W(110) the inhibitor stays unless it decomposes, and on SiO₂ it reacts too slowly to stay. On W(110) no rate is given for the layer's loss by heat.", "without the inhibitor": "By r²SCAN+rVV10, on W(110) the precursor binds by 3.8 eV and stays, and is assumed to be taken up at every collision, which is an upper limit, as any barrier on its way in is left out. On SiO₂ the precursor is taken up by reacting (O–H* + Hf(NEtMe)₄ → O–Hf(NEtMe)₃* + HNEtMe, with further changes of bonds), at about 10^4 s⁻¹. On SiO₂ DFT didn't search for a barrier on the way to that path's start, so the rate may be too high. Its calculated uptake is within tenfold on the two by all 3 methods. It's over 1 s⁻¹ on both by all 3 methods."}}}